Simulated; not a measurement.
{"formula": "Zr2Ti5Ni2Al", "space_group": "P4/mbm", "property": "electric field gradients and quadrupole couplings", "method": {"name": "r²SCAN", "program": "our DFT code", "known_error": "In our tests on 74 crystals, 83 quadrupole couplings of various elements lay typically 10% from the measured ones, and within 25% four times in five, though small ones can be far off."}, "notes": ["The gradients are for atoms at rest. Vzz is the tensor's principal value of largest size. A coupling is the size of eQVzz/h, for the isotope's tabulated quadrupole moment Q (Stone, IAEA, INDC(NDS)-0833, 2021). A site's number counts its element's sites in the structure's order.", "The gradient at Ni is less sure than the known error says. In our repeats of gradients over 0.3 × 10²¹ V/m² that passed our other checks, our DFT code's and VASP's sizes differed by over a quarter at 17 of 48 sites of Ni and 12 of 44 of Ir, against 4% of all others."], "caution": "Some of these results are doubtful; see the notes after them.", "values": {"sites": {"Zr": {"Vzz_1e21_V_per_m2": -4.46, "asymmetry": 0.31, "isotope": "91Zr", "quadrupole_coupling_size_MHz": 19.0, "highest_NQR_line_MHz": 5.59}, "Ti1": {"Vzz_1e21_V_per_m2": 3.11, "asymmetry": 0.39, "isotope": "49Ti", "quadrupole_coupling_size_MHz": 18.6, "highest_NQR_line_MHz": 3.92}, "Ti2": {"Vzz_1e21_V_per_m2": -0.53, "asymmetry": 0.94, "isotope": "49Ti", "quadrupole_coupling_size_MHz": 3.16, "highest_NQR_line_MHz": 0.612}, "Ni": {"Vzz_1e21_V_per_m2": 7.5, "asymmetry": 0.15, "isotope": "61Ni", "quadrupole_coupling_size_MHz": 29.4, "highest_NQR_line_MHz": 14.7}, "Al": {"Vzz_1e21_V_per_m2": 0.47, "asymmetry": 0.0, "Vzz_axis": "along c", "isotope": "27Al", "quadrupole_coupling_size_MHz": 1.65, "highest_NQR_line_MHz": 0.495}}}, "structure": {"cell": {"a": 10.383, "c": 3.179}, "sites": [["Zr", "4g", 0.1762, 0.6762, 0], ["Ti", "2c", 0, 0.5, 0.5], ["Ti", "8j", 0.0628, 0.2092, 0.5], ["Ni", "4g", 0.3747, 0.8747, 0], ["Al", "2a", 0, 0, 0]], "relaxed_in": "r²SCAN", "starting_structure": "a calculated one from the Alexandria database"}, "ground_state": {"method": "r²SCAN", "program": "our DFT code", "energy_above_hull_meV_per_atom": 72, "magnetic_order": "none"}, "notes_on_the_results": {"notes": ["By Löwdin's projections, Al's p orbital along the axis of Vzz holds 0.85 electrons, and the two across it 1.00 each on average. These counts move charge from anions to cations, so they compare only between sites with like neighbours, and to about 0.03 electron. In our tests an imbalance of under 0.2 electron followed the gradient poorly.", "At Zr, Ti1, Ti2 and Ni, a coarser mesh of k-points may change the gradient by up to a quarter, or by 0.04 × 10²¹ V/m² where it is small.", "Where the asymmetry is near 1, Vzz's sign and axis say little."]}, "run_times": {"this_property": ["Our DFT code, r²SCAN single point with electric field gradients, 2 runs (20 atoms): 17 s (256 k-points) and 40 s (550 k-points) on 16 vCPUs (Intel Xeon).", "Our DFT code, r²SCAN single point (20 atoms, 256 k-points): 41 s on 16 vCPUs (Intel Xeon).", "Together these used 26 vCPU-minutes."]}}